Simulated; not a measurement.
{"formula": "C24H20BRb", "space_group": "I-42m", "property": "dielectric response", "method": {"name": "r²SCAN perturbation theory for the field, and r²SCAN+rVV10 finite displacements for the vibrations, at 0 K", "program": "dft", "known_error": "In our tests against measurements, in r²SCAN, electronic permittivities of main-group and closed-shell compounds were typically 4% too high (65 crystals), and static ones under 20 were 4% off (85, mostly measured at room temperature)."}, "notes": ["Harmonic stretches of bonds to H lie several per cent above the real ones.", "The indices and the reflectance, at normal incidence, hold well below the gap and above the vibrations, and the polarisability is by Clausius and Mossotti's relation. A single permittivity is a mean over directions, and the single index and the reflectance follow from the mean electronic permittivity. The principal indices are listed lowest first, and the birefringence is their spread.", "Tensors have x along a and y in the plane of a and b, and a Born tensor is that of the atom at its site's listed position, with a row for each direction of the field. An element's sites are numbered in the structure's order.", "The listed frequencies are harmonic, at Γ and transverse, with each degenerate set given once. Stability away from Γ wasn't calculated.", "The static permittivity is for a cell that keeps its shape, so it leaves out any part from a piezoelectric strain.", "The remaining notes are on the crystal's structure and ground state.", "The gap in r²SCAN+rVV10 is typically 20 to 30% too narrow, by our tests."], "structure": {"cell": {"a": 11.008, "c": 7.984}, "sites": [["Rb", "2a", 0, 0, 0], ["B", "2b", 0, 0, 0.5], ["C", "8i", 0.0824, 0.0824, 0.3729], ["C", "8i", 0.2096, 0.2096, 0.1164], ["C", "16j", 0.0395, 0.1926, 0.3065], ["C", "16j", 0.1014, 0.2554, 0.1812], ["H", "8i", 0.2571, 0.2571, 0.0168], ["H", "16j", 0.0459, 0.2292, 0.6482], ["H", "16j", 0.0644, 0.3398, 0.1328]], "relaxed_in": "r²SCAN+rVV10", "starting_structure": "a measured one from the Crystallography Open Database"}, "values": {"static_permittivity": 2.95, "electronic_permittivity": 2.73, "ionic_permittivity": 0.22, "refractive_index": 1.65, "principal_refractive_indices": [1.64, 1.656, 1.656], "birefringence": 0.017, "reflectance_below_the_gap": 0.06, "electronic_polarisability_Å3_per_formula_unit": 42.2, "static_permittivity_tensor": [[2.94, 0, 0], [0, 2.94, 0], [0, 0, 2.96]], "electronic_permittivity_tensor": [[2.74, 0, 0], [0, 2.74, 0], [0, 0, 2.69]], "born_charges_e": [{"site": "Rb", "mean": 0.94, "tensor": [[0.79, 0, 0], [0, 0.79, 0], [0, 0, 1.25]]}, {"site": "B", "mean": 0.69, "tensor": [[0.43, 0, 0], [0, 0.43, 0], [0, 0, 1.2]]}, {"site": "C1", "mean": -0.19, "tensor": [[-0.14, 0.21, -0.24], [0.21, -0.14, -0.24], [-0.23, -0.23, -0.29]]}, {"site": "C2", "mean": -0.18, "tensor": [[-0.18, -0.05, -0.1], [-0.05, -0.18, -0.1], [-0.04, -0.04, -0.16]]}, {"site": "C3", "mean": -0.13, "tensor": [[0.04, -0.29, -0.05], [-0.17, -0.18, 0.04], [-0.08, 0.05, -0.26]]}, {"site": "C4", "mean": -0.04, "tensor": [[-0.03, -0.1, -0.07], [-0.08, -0.01, -0.11], [-0.07, -0.14, -0.09]]}, {"site": "H1", "mean": 0.09, "tensor": [[0.08, 0.05, 0.06], [0.05, 0.08, 0.06], [0.02, 0.02, 0.11]]}, {"site": "H2", "mean": 0.07, "tensor": [[0, -0.04, 0.07], [-0.03, 0.06, 0.03], [0.1, 0.04, 0.14]]}, {"site": "H3", "mean": 0.04, "tensor": [[0.14, 0.1, 0.01], [0.13, -0.08, 0.15], [0, 0.15, 0.07]]}], "infrared_active_frequencies_cm-1": [69, 87, 99, 114, 118, 148, 220, 253, 272, 413, 475, 502, 609, 628, 638, 729, 732, 758, 766, 865, 875, 884, 938, 947, 995, 1010, 1013, 1015, 1016, 1046, 1046, 1092, 1137, 1172, 1174, 1197, 1200, 1316, 1355, 1451, 1500, 1504, 1588, 1605, 1608, 3131, 3131, 3138, 3155, 3156, 3158, 3167, 3168], "permittivity_that_each_adds": [0.0, 0.04, 0.03, 0.0, 0.04, 0.01, 0.01, 0.01, 0.0, 0.0, 0.0, 0.01, 0.01, 0.0, 0.0, 0.01, 0.02, 0.02, 0.0, 0.0, 0.0, 0.0, 0.0, 0.0, 0.0, 0.0, 0.0, 0.0, 0.0, 0.0, 0.0, 0.0, 0.0, 0.0, 0.0, 0.0, 0.0, 0.0, 0.0, 0.0, 0.0, 0.0, 0.0, 0.0, 0.0, 0.0, 0.0, 0.0, 0.0, 0.0, 0.0, 0.0, 0.0], "other_optical_frequencies_cm-1": [71, 75, 93, 117, 152, 223, 246, 278, 314, 396, 421, 555, 630, 636, 683, 742, 800, 873, 886, 951, 987, 1003, 1013, 1019, 1048, 1080, 1094, 1128, 1172, 1173, 1198, 1297, 1316, 1348, 1350, 1449, 1458, 1504, 1582, 1590, 1610, 3134, 3134, 3138, 3155, 3158, 3159, 3167], "highest_polar_longitudinal_frequency_cm-1": 3168}, "ground_state": {"method": "r²SCAN+rVV10", "program": "dft", "energy_above_hull_meV_per_atom": 133, "magnetic_order": "none"}, "notes_on_the_results": {"notes": ["Of the 0.22 that the ions add to the mean permittivity, 0.04 comes from the vibration at 118 cm⁻¹ (kinetic energy 77% Rb and 20% C), 0.04 from that at 87 cm⁻¹ (70% C, 15% Rb and 11% H) and 0.03 from that at 99 cm⁻¹ (66% C, 23% Rb and 11% H). The polar vibrations' mean frequency, weighted by what each adds and taken over inverse squares, is 133 cm⁻¹.", "The lowest optical vibration's kinetic energy is 61% C and 32% Rb, and the highest one's 91% H."]}, "run_times": {"this_property": ["r²SCAN+rVV10 finite-difference Γ-point phonons with their ground state (46 atoms, 3×3×3 k-mesh): 2.2 min on 16 vCPUs (AMD EPYC).", "r²SCAN DFPT permittivity and Born charges with their ground state (46 atoms, 3×3×3 k-mesh, further k-points of its own for the field's response): 17 s on 16 vCPUs (AMD EPYC).", "Together these used 40 vCPU-minutes."]}}